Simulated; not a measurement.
{"formula": "FrLiZnS2", "space_group": "I-4m2", "property": "refractive index and optical absorption", "method": {"name": "r²SCAN by independent particles, moved to HSE06's gap, without excitons, local fields, phonons or spin–orbit coupling", "program": "dft", "known_error": "In our tests on 54 crystals with direct gaps over 1.2 eV, it missed the refractive index measured below the gap by 3% on average, while Abbe numbers were about a quarter too high, and absorption near the edge was often only half the measured."}, "notes": ["The onsets share the error of HSE06's gap. In our tests on 150 semiconductors to which it gave 1 to 4 eV, HSE06 missed the measured gap by 0.3 eV on average, and was up to about 1 eV too narrow in ionic ones.", "The remaining notes are on the crystal's structure and ground state.", "Nearly all the compounds of Fr from which the hull is built are copies of like elements' compounds, so a missing competing phase is likelier than usual.", "The gap in r²SCAN is typically 20 to 30% too narrow, by our tests."], "caution": "Some of these results are doubtful; see the notes after them.", "values": {"refractive_index_at_long_wavelengths": 2.1, "electronic_permittivity": 4.42, "refractive_index_at_589_nm": 2.18, "refractive_index_at_589_nm_by_polarisation": {"across c": 2.2, "along c": 2.14}, "birefringence_at_long_wavelengths": 0.05, "birefringence_at_589_nm": 0.058, "abbe_number": 19, "onset_of_direct_absorption_at_1_per_μm_eV": 3.46, "onset_above_band_gap_eV": 0.02, "onset_of_direct_absorption_at_10_per_μm_eV": 4.32, "direct_absorption_at_589_nm_per_μm": 0, "efficiency_of_an_ideal_solar_cell_0.5_μm_thick_by_direct_absorption_percent": 1.4}, "structure": {"cell": {"a": 4.074, "c": 14.397}, "sites": [["Fr", "2a", 0, 0, 0], ["Li", "2c", 0, 0.5, 0.25], ["Zn", "2d", 0, 0.5, 0.75], ["S", "4e", 0, 0, 0.3389]], "relaxed_in": "r²SCAN", "starting_structure": "a guess, made by putting other elements into another crystal's structure, with its cell estimated from like compounds, by learned potentials and a fit to DFT's volumes"}, "ground_state": {"method": "r²SCAN", "program": "dft", "energy_above_hull_meV_per_atom": 0, "magnetic_order": "none"}, "notes_on_the_results": {"notes": ["Every transition is moved up by 0.53 eV, which makes the least direct gap 3.44 eV, as in HSE06. That is also its band gap.", "The transition across r²SCAN's least direct gap, at Γ, is allowed: its Kane energy 2|p|²/m is 7.51 eV, as a mean over polarisations (7.3 across c and 7.9 along c). That is summed over the 3 transitions within about 0.03 eV of the lowest.", "Up to 10 eV, the mean ε₂, smoothed by 0.1 eV, has a peak of 7.9 at 7.8 eV.", "Spin–orbit coupling, which is left out, narrows the least direct gap by 0.09 eV, and may move the onsets by as much."]}, "run_times": {"this_property": ["HSE06 single point (5 atoms, 72 k-points): 12 s on 16 vCPUs (Intel Xeon).", "r²SCAN single point with independent-particle optics, 2 runs (5 atoms, 147 k-points): 11 s (1 k-point for the optics, 11 empty bands) and 52 s (23 empty bands, k·p interpolation between the k-points) on 4 vCPUs (Intel Xeon).", "Together these used 7.4 vCPU-minutes."]}}